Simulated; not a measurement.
{"formula": "Ba8BiP4", "space_group": "F-43m", "property": "magnetic ground state among collinear orders", "method": {"name": "r²SCAN+rVV10", "program": "dft", "known_error": "On insulators without a U in our tests, it told rightly whether a magnet has a net moment or is an antiferromagnet in 124 of 135, missed measured ordered moments by 0.4 μB on average, and gave an order to 9 of 22 that really have none. Its competing phases and elements may have used any of our builds. Put on one zero, their energies agreed within 0.13 meV per atom in nine of ten, but about one magnetic run in fifty ended in another state."}, "notes": ["The moments are spins alone, and a site's is that within a sphere whose radius is about 0.4 of its atom's shortest bond.", "A label such as Ba2 counts that element's sites, in the structure's order.", "The values leave out spin–orbit coupling.", "Without spin–orbit coupling, the gap in r²SCAN+rVV10 of a compound of Pb, Bi or Po can be far wider than the real one, as it is in PbTe and Bi₂Te₃."], "caution": "Some of these results are doubtful; see the notes after them.", "structure": {"cell": {"a": 13.562}, "sites": [["Ba", "16e", 0.1424, 0.1424, 0.1424], ["Ba", "16e", 0.6116, 0.6116, 0.6116], ["Bi", "4a", 0, 0, 0], ["P", "16e", 0.3784, 0.3784, 0.3784]], "relaxed_in": "r²SCAN+rVV10", "starting_structure": "a calculated one from the Alexandria database"}, "values": {"magnetic_order": "antiferromagnetic", "kind_of_order_is_decided_in_this_method": true, "net_moment_μB_per_formula_unit": 0.0, "site_moments_μB": {"Ba2": [0.02, -0.02], "Bi": [0.02, -0.02], "P": [0.01, -0.01, 0.0]}, "list_of_orders": [{"order": "the ground state's order (spins opposed in half of the Ba2–Ba2 pairs at 4.28 Å)", "energy_meV_per_magnetic_atom": -3.0}, {"order": "spins opposed in 2/3 of the Ba2–Ba2 pairs at 4.28 Å", "energy_meV_per_magnetic_atom": -2.5}, {"order": "parallel spins", "energy_meV_per_magnetic_atom": 0}]}, "ground_state": {"method": "r²SCAN+rVV10", "program": "dft", "energy_above_hull_meV_per_atom": 135}, "notes_on_the_results": {"notes": ["By their coarse meshes of k-points, the list's energies can be several meV off.", "Spins are parallel out to 3.17 Å, and opposed in half of the Ba2–Ba2 pairs at 4.28 Å and in none at 5.31 Å. Each spin is spread over several atoms or lies between them. The spin density's absolute value adds up to 0.99 μB per formula unit, and the moments within atomic spheres, without their signs, to 0.13. The state that counts as parallel spins has a net moment of 1.00 μB per formula unit.", "This is the lowest state found from eight collinear starts. The list's distances and energies, per magnetic atom, are from rougher runs with fewer k-points, on the structure relaxed from parallel spins. With the full k-points, and relaxed only where that promised a gain, this state lies 0.7 meV per magnetic atom below parallel spins. Relaxing this order promised next to no gain, so its structure is the one to which the parallel start relaxed. Most of the moment lies outside the spheres of the atoms that count as magnetic, so these energies aren't couplings between those atoms' spins. The list leaves out the starts that lost their opposed spins, or that were compared only on other k-points. On the structure relaxed from parallel spins, this order lies 0.7 meV per magnetic atom below them with the full k-points, and 0.8 below them with a finer mesh. The atoms that count as magnetic here are half of the Ba, all of the Bi and 1/4 of the P."]}}